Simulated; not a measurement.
{"formula": "RbCoZnH6", "space_group": "P312", "property": "relaxed structure and formation energy", "method": {"name": "r²SCAN", "program": "dft", "known_error": "On compounds other than oxides and halides in our tests, it missed measured formation enthalpies by 0.06 eV per atom and volumes by 1.6% on average. Its competing phases and elements may have used any of our builds. Put on one zero, their energies agreed within 0.13 meV per atom in nine of ten, but about one magnetic run in fifty ended in another state."}, "notes": ["A learned potential took the relaxation's first steps, and DFT finished it. No distortion of lower symmetry was looked for, except any that an order of spins or orbitals brings, so the crystal may be unstable against one.", "The hull is built from a list of measured and predicted phases of these elements, in the same method. Most of those were relaxed by a learned potential and then loosely by DFT, which in a few left the potential's cell as it was.", "In our tests the cohesive energies of 22 transition metals missed by 0.4 eV per atom on average, and a compound carries its elements' errors in proportion.", "The formation energy leaves out zero-point energy, which matters with so much hydrogen.", "Our list of phases has no other structure of this formula, so none was compared.", "The gap in r²SCAN is typically 20 to 30% too narrow, by our tests."], "values": {"formation_energy_eV_per_atom": -0.153, "energy_above_hull_meV_per_atom": 0, "cohesive_energy_eV_per_atom": 2.48, "band_gap_eV": 2.13, "gap_is_direct": false, "least_direct_gap_eV": 2.27, "density_g_per_cm3": 3.5, "volume_Å3_per_atom": 11.37, "magnetic_order": "none", "dimensions_of_bonding": 3, "is_polar": false, "nearest_neighbours_Å": {"Co–H": 1.54, "Zn–H": 1.84, "Rb–H": 2.65}, "neighbours": {"Rb": "6 H at 2.65 Å", "Co": "6 H at 1.54 Å and 3 Zn at 2.57 Å [CoH₆ octahedron, angles 87 to 96°]", "Zn": "6 H at 1.84 Å and 3 Co at 2.57 Å [ZnH₆ octahedron, angles 72 to 97°]", "H": "1 Co at 1.54 Å, 1 Zn at 1.84 Å and 1 Rb at 2.65 Å"}, "shortest_distances_of_other_pairs_Å": {"Rb–Co": 3.94, "Rb–Zn": 3.94}, "lowest_mixture_of_other_formulas": [{"formula": "H2", "share_of_atoms": 0.444}, {"formula": "Rb2ZnH4", "space_group": "Pnma", "share_of_atoms": 0.389, "formation_energy_eV_per_atom": -0.325, "structure_is_from": "the Materials Project"}, {"formula": "Co2Zn3", "space_group": "P4_132", "share_of_atoms": 0.093, "formation_energy_eV_per_atom": -0.069, "structure_is_from": "our own calculations"}, {"formula": "Co", "share_of_atoms": 0.074}], "energy_above_that_mixture_meV_per_atom": -20}, "structure": {"cell": {"a": 4.454, "c": 5.958}, "sites": [["Rb", "1a", 0, 0, 0], ["Co", "1d", "1/3", "2/3", 0.5], ["Zn", "1f", "2/3", "1/3", 0.5], ["H", "6l", 0.0517, 0.4, 0.3439]], "relaxed_in": "r²SCAN", "before_relaxation": {"source": "a calculated one from the Alexandria database", "space_group": "P312", "cell": {"a": 4.475, "c": 5.925}, "sites": [["Rb", "1a", 0, 0, 0], ["Co", "1d", "1/3", "2/3", 0.5], ["Zn", "1f", "2/3", "1/3", 0.5], ["H", "6l", 0.0534, 0.4012, 0.3403]]}}, "notes_on_the_results": {"notes": ["Through its 6 H, Co shares edges with 3 Zn. Through its 6 H, Zn shares edges with 3 Co. That count leaves out Rb.", "The formation energy is relative to bcc Rb, ferromagnetic fcc Co (lower in r²SCAN than its usual form), hcp Zn and H₂ molecules.", "The relaxed crystal is itself among the listed phases, one from Alexandria.", "No moments survive from a start with parallel spins.", "The band gap is indirect, from a point near k = (0, 0, 0.29) to a point near k = (0.33, 0.33, 0.38). The least direct gap lies at a point near k = (0.33, 0.33, 0.33). Here k is in the reciprocal axes of the conventional cell."]}, "run_times": {"relaxation_and_ground_state": ["The learned potential PET-OMat, first guess at the structure, which DFT may not use (9 atoms): 11 s on 4 vCPUs (AMD EPYC).", "r²SCAN single point, 2 runs (9 atoms): 5 s (375 k-points) and 9 s (81 k-points, spin-polarised) on 4 vCPUs (Intel Xeon).", "r²SCAN relaxation (9 atoms, 81 k-points, 5 steps): 9 s on 4 vCPUs (Intel Xeon).", "r²SCAN single point with band energies, 2 runs (9 atoms, 81 k-points): 6 s (bands at 89 k-points) and 8 s (bands at 25 k-points) on 4 vCPUs (Intel Xeon).", "Together these used 3.2 vCPU-minutes."]}}